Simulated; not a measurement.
{"formula": "Y2TiPd3Ga4", "space_group": "P-4m2", "property": "electric field gradients and quadrupole couplings", "method": {"name": "r²SCAN", "program": "our DFT code", "known_error": "In our tests on 74 crystals, 83 quadrupole couplings of various elements lay typically 10% from the measured ones, and within 25% four times in five, though small ones can be far off."}, "notes": ["The gradients are for atoms at rest. Vzz is the tensor's principal value of largest size. A coupling is the size of eQVzz/h, for the isotope's tabulated quadrupole moment Q (Stone, IAEA, INDC(NDS)-0833, 2021). A site's number counts its element's sites in the structure's order."], "caution": "Some of these results are doubtful; see the notes after them.", "structure": {"cell": {"a": 4.071, "c": 11.209}, "sites": [["Y", "2g", 0, 0.5, 0.2494], ["Ti", "1a", 0, 0, 0], ["Pd", "1b", 0.5, 0.5, 0], ["Pd", "2g", 0, 0.5, 0.6336], ["Ga", "1c", 0.5, 0.5, 0.5], ["Ga", "1d", 0, 0, 0.5], ["Ga", "2g", 0, 0.5, 0.8541]], "relaxed_in": "r²SCAN", "starting_structure": "a calculated one from the Alexandria database"}, "values": {"sites": {"Y": {"Vzz_1e21_V_per_m2": 4.38, "asymmetry": 0.92}, "Ti": {"Vzz_1e21_V_per_m2": -0.31, "asymmetry": 0.0, "isotope": "49Ti", "quadrupole_coupling_size_MHz": 1.84, "highest_NQR_line_MHz": 0.394}, "Pd1": {"Vzz_1e21_V_per_m2": 1.56, "asymmetry": 0.0, "isotope": "105Pd", "quadrupole_coupling_size_MHz": 24.9, "highest_NQR_line_MHz": 7.47}, "Pd2": {"Vzz_1e21_V_per_m2": -2.23, "asymmetry": 0.85, "isotope": "105Pd", "quadrupole_coupling_size_MHz": 35.5, "highest_NQR_line_MHz": 9.63}, "Ga1": {"Vzz_1e21_V_per_m2": -2.88, "asymmetry": 0.0, "Vzz_axis": "along c", "isotope": "69Ga", "quadrupole_coupling_size_MHz": 11.9, "highest_NQR_line_MHz": 5.96}, "Ga2": {"Vzz_1e21_V_per_m2": -3.99, "asymmetry": 0.0, "Vzz_axis": "along c", "isotope": "69Ga", "quadrupole_coupling_size_MHz": 16.5, "highest_NQR_line_MHz": 8.25}, "Ga3": {"Vzz_1e21_V_per_m2": 5.01, "asymmetry": 0.64, "Vzz_axis": "at right angles to c", "isotope": "69Ga", "quadrupole_coupling_size_MHz": 20.7, "highest_NQR_line_MHz": 11.0}}}, "ground_state": {"method": "r²SCAN", "program": "our DFT code", "energy_above_hull_meV_per_atom": 87, "magnetic_order": "none"}, "notes_on_the_results": {"notes": ["By Löwdin's projections, Ga1's p orbital along the axis of Vzz holds 0.85 electrons, and the two across it 0.70 each on average; Ga2's p orbital along the axis of Vzz holds 0.86 electrons, and the two across it 0.70 each on average; Ga3's p orbital along the axis of Vzz holds 0.84 electrons, and the two across it 0.92 each on average. These counts move charge from anions to cations, so they compare only between sites with like neighbours, and to about 0.03 electron. In our tests an imbalance of under 0.2 electron followed the gradient poorly.", "The gradient at Pd1 and Pd2 is what is left of large parts that cancel. In our repeats of gradients over 0.3 × 10²¹ V/m² that passed our other checks, our DFT code's and VASP's sizes differed by over a quarter at 3 of 36 sites of Pd and 12 of 55 of Pt.", "At Y, Ti, Pd1 and Pd2, a coarser mesh of k-points may change the gradient by up to a quarter, or by 0.04 × 10²¹ V/m² where it is small.", "Where the asymmetry is near 1, Vzz's sign and axis say little."]}, "run_times": {"this_property": ["Our DFT code, r²SCAN single point with electric field gradients (10 atoms, 2,000 k-points): 19 s on 16 vCPUs (AMD EPYC).", "Our DFT code, r²SCAN single point with electric field gradients (10 atoms, 968 k-points): 1.9 min on 4 vCPUs (Intel Xeon).", "Our DFT code, r²SCAN single point (10 atoms, 432 k-points): 84 s on 4 vCPUs (Intel Xeon).", "Together these used 18 vCPU-minutes."]}}